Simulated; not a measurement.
{"formula": "LaAu3Te3", "space_group": "R-3", "property": "Mössbauer parameters", "of": {"nucleus": "197Au"}, "method": {"name": "r²SCAN+rVV10", "program": "dft", "known_error": "Those of linear gold(I) were 11 to 38% too small, and those of square-planar gold(III) up to 1.9 mm/s off, most of all where the measured one is near zero."}, "notes": ["Spin–orbit coupling is left out, which can move the gradients at and beside Au and Te. In our tests it moved some heavy elements' by next to nothing, and Bi's in Bi₂Se₃ by over half."], "values": {"sites": {"Au": {"isomer_shift_mm_per_s": null, "quadrupole_splitting_mm_per_s": 2.22, "Vzz_1e21_V_per_m2": 19.5, "asymmetry": 0.66, "Vzz_axis": "along c"}}}, "structure": {"cell": {"a": 8.002, "c": 21.762}, "sites": [["La", "6c", 0, 0, 0.1666], ["Au", "18f", 0.0026, 0.3655, 0.6023], ["Te", "18f", 0.0011, 0.3103, 0.4163]], "relaxed_in": "r²SCAN+rVV10", "starting_structure": "a calculated one from the Alexandria database"}, "ground_state": {"method": "r²SCAN+rVV10", "program": "dft", "energy_above_hull_meV_per_atom": 146, "magnetic_order": "none"}, "notes_on_the_results": {"notes": ["The parameters are for atoms at rest. Velocities are for the γ ray of 77.3 keV. The splitting has the sign of eQVzz, for the ground level's tabulated quadrupole moment Q of +547 mb (Stone, IAEA, INDC(NDS)-0833, 2021).", "At Au the isomer shift comes out as +0.83 mm/s.", "By Löwdin's projections in the DFT code, Au's d orbitals hold 9.74 electrons, and dxy + dx²−y² − (dxz + dyz)/2 − dz² is −0.05, with z along the axis of Vzz. These counts move charge from anions to cations, so they compare only between sites with like neighbours, and to about 0.03 electron. A positive imbalance makes Vzz more positive, but uneven p orbitals, which aren't counted, often outweigh it.", "The isomer shift is against a source in Pt, from the density at the nucleus by a straight line that is fitted to the measured shifts of 12 sites. It misses those by nearly a fifth of their range, so the shift isn't given as a value."]}, "run_times": {"this_property": ["r²SCAN+rVV10 single point with electric field gradients (14 atoms, 448 k-points): 71 s on 4 vCPUs (Intel Xeon).", "r²SCAN+rVV10 single point with electric field gradients on a coarser k-mesh as a check (14 atoms, 6×6×6 k-mesh): 35 s on 4 vCPUs (Intel Xeon).", "r²SCAN+rVV10 single point (14 atoms, 6×6×6 k-mesh): 20 s on 16 vCPUs (AMD EPYC).", "Together these used 12 vCPU-minutes."]}}